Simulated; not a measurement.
{"formula": "Li2Pt(IO3)6", "space_group": "P3", "property": "point defect", "of": {"defect": "O vacancy", "site": ["O", "3d", 0.2189, 0.1233, 0.2195]}, "method": {"name": "HSE06 supercell at one k-point, with the atoms held where r²SCAN left them after a search in PBEsol, and corrected for its size", "program": "VASP 6.6.1, with our DFT code for the band gap and the permittivities, and pydefect 0.10.1 for the correction", "known_error": "Seven anion vacancies' levels were 0.5 eV from measured ones on average."}, "notes": ["Only the nearest neighbours are listed, so longer bonds may be left out.", "In such a compound of Pt, HSE06's gap may be too wide as well as too narrow, and the levels' depths err with it.", "The remaining notes are on the crystal's structure and ground state.", "In our tests on compounds of Rh, Ir, Pd, Pt or Au with oxygen or a halogen, the gap in r²SCAN was typically 30 to 50% narrower than HSE06's, which may itself be too wide."], "caution": "Some of these results are doubtful; see the notes after them.", "structure": {"cell": {"a": 9.285, "c": 5.289}, "sites": [["Li", "1a", 0, 0, 0], ["Li", "1b", "1/3", "2/3", 0.4549], ["Pt", "1c", "2/3", "1/3", 0.553], ["I", "3d", 0.0072, 0.3612, 0.9132], ["I", "3d", 0.3048, 0.3024, 0.4236], ["O", "3d", 0.057, 0.2149, 0.7768], ["O", "3d", 0.1135, 0.5337, 0.6994], ["O", "3d", 0.1717, 0.7229, 0.2343], ["O", "3d", 0.2189, 0.1233, 0.2195], ["O", "3d", 0.463, 0.2088, 0.7655], ["O", "3d", 0.5294, 0.3875, 0.3231]], "relaxed_in": "r²SCAN", "starting_structure": "a guess, made by putting other elements into another crystal's structure, and relaxing or resizing it with learned potentials"}, "values": {"host_band_gap_eV": 3.54, "stable_charges": null, "transition_levels": [{"charges": "+2/0", "above_valence_band_eV": 1.42, "below_conduction_band_eV": 2.12}, {"charges": "0/-2", "above_valence_band_eV": null, "below_conduction_band_eV": null}]}, "ground_state": {"method": "r²SCAN", "program": "our DFT code", "energy_above_hull_meV_per_atom": 0, "magnetic_order": "none"}, "notes_on_the_results": {"notes": ["Charges from +2 to −2 were calculated, in a supercell of 81 atoms whose images lie 10.7 Å apart. There, at one mean-value k-point, away from Γ, VASP relaxed 16 defect structures with PBEsol, and then, with r²SCAN, the best at each charge that the defect held. A relaxation stops, often at its first step in the second functional, once it is predicted to gain under 4 meV more in the first or 8 meV in the second, and that gain is counted. One that runs out of steps may have up to 50 meV left. The size correction (after Kumagai and Oba) uses a static permittivity of 7.0 to 9.1 by axis. Of three sites it is on the one that is lowest at a charge of +2, by 0.63 and 1.84 eV in PBEsol. Its other charges were started only there, and on another site its levels may differ. Of the six sites that O has, only three were calculated.", "VASP then ran HSE06 on five of the defect's structures and on the perfect cell, with the atoms held. Those are the states that were stable in r²SCAN or might become so, and the hybrid hasn't tested any other charge. The valence-band top is the perfect cell's highest level, moved by r²SCAN's step from its k-point to the true top, and the gap of 3.5 eV is HSE06's by our DFT code. These values leave out spin–orbit coupling, which narrows the ground state's gap by 0.04 eV.", "The study in r²SCAN has these doubts. At a charge of −2, but for the move of the conduction-band bottom to HSE06's, electrons are bound hardly more deeply than in the perfect crystal, if at all, and may lie on the host. So that charge isn't counted. Whether a charge more negative than 0 is stable isn't known, since that turns on an energy that this method can't give. The hybrid ran only on its structures, so a level beside a charge of −2 isn't settled here either.", "As the Fermi level rises through the gap, the defect's charge seems to go from +2 to 0, then −2. (+2/0) lies 1.42 eV above the valence-band top and 2.12 eV below the conduction-band bottom. It takes more than one electron at once, but there the charge +1 lies 0.10 eV higher, so near that a negative U isn't shown. (0/−2) isn't settled, and came out 2.74 eV above the valence-band top and 0.80 eV below the conduction-band bottom. It takes more than one electron at once (negative U), and there the charge −1 lies 0.41 eV higher.", "Counting from the valence-band top, the study from r²SCAN's energies, in the same gap, has (+2/+1) at 1.40 eV; (+1/0) at 1.42 eV; (0/−2) at 2.74 eV. Not all of that study's levels are settled.", "At a charge of +2, its nearest I (at first 1.80 Å away) moves about 0.7 Å outwards, and its nearest Li (at first 2.11 Å away) moves about 0.25 Å outwards. At a charge of 0, its nearest I (at first 1.80 Å away) moves about 0.05 Å inwards, and its nearest Li (at first 2.11 Å away) moves about 0.1 Å outwards. At a charge of −2, one O atom nearby moves 1.1 Å, and then has 2 I at 1.87 to 2.20 Å, while one other O atom moves 0.6 Å.", "At a charge of −2, HSE06 leaves a force of 0.9 eV/Å, net of any in the perfect cell, on an atom, so that state might gain up to some tenths of an eV by relaxing."]}, "run_times": {"this_property": ["Our DFT code, r²SCAN single point (27 atoms, 36 k-points): 47 s on 4 vCPUs (Intel Xeon).", "Our DFT code, HSE06 single point with band energies (27 atoms, 36 k-points, bands at 4 k-points): 3.2 min on 16 vCPUs (AMD EPYC).", "Our DFT code, r²SCAN single point with band energies (27 atoms, 48 k-points, bands at 4 k-points): 47 s on 4 vCPUs (Intel Xeon).", "Our DFT code, r²SCAN DFPT Γ-point phonons, permittivity and Born charges with their ground state (27 atoms, 36 k-points, further k-points of its own for the field's response): 3.4 min on 16 vCPUs (Intel Xeon).", "pydefect, finite-size charge corrections, 20 runs: 2 to 3 s each on 4 vCPUs, summing to 43 s.", "Its runs, timed or not, include those on the perfect crystal, and the semilocal search for the defect's structures."]}}